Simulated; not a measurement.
{"material": "amorphous In₄₂Ga₃₂Sn₂₆ oxide", "family": "amorphous oxide semiconductors", "design": {"base": "In", "second": "Sn", "second_percent": 26, "third": "Ga", "third_percent": 32, "fourth": null, "fourth_percent": 0}, "nominal_atomic_percent": {"Ga": 12.17, "In": 15.97, "O": 61.98, "Sn": 9.89}, "method": "One cell of this glass, which learned potentials quenched from the melt and DFT then relaxed. One cell's values scatter about the glass's. Springs kept the hot anions from pairing. So fast a quench leaves more disorder than a real glass has, and the composition may really crystallise or unmix. VASP then calculated the cells in r²SCAN+rVV10 at one k-point, without spin. A cell counts as relaxed if no force is over 0.15 eV/Å. A learned potential proposes how the ions follow a strain or a field, and directions in which it slides are pinned. That can leave one cell's modulus a fifth too high. The moduli are Voigt's averages, an upper bound. Neighbours are counted within 1.32 times the cation's usual distance to its three nearest anions, and their means are over the cations. The mean bond length averages each kind of bond's median. The formation energy is from the elements' crystals and molecules, whose runs had their own cutoff and k-meshes, with no correction. The electrons' responses are plain r²SCAN's. ε∞ is from our DFT code, by perturbation theory on a 3×3×3 mesh, with the cells as VASP had relaxed them. The ions' part of κ is VASP's, with Born charges from a finite field at one k-point. The spectrum is VASP's, of independent electrons on a 3×3×3 mesh, with the empty bands raised by HSE06's shift. Tauc's line is fitted where α is 30,000 to 200,000 per cm, and no gap is given where it ends well below the cells' lowest transitions. The index is at 633 nm, from our DFT code's ε∞, with that spectrum's dispersion.", "check_against_measurements": {"summary": "Against measurements on dense films and bulk glasses of oxides and oxynitrides, this method's mean error, and its root-mean-square error in a change, were: density 1% low and 5% (45 cases); Young's modulus 18% low and 21% (29 cases); index 1% high and 3% (34 cases); dielectric constant κ 3% low and 37% (76 cases); Tauc gap 13% low and 23% (31 cases, and 1 with no value). Over amorphous materials of all sorts, they were 1% high and 2% for 50 bond lengths, and 1% high and 13% for 53 coordination numbers. No formation energy or thermal conductivity was compared. Those cases had ε∞ from VASP's finite field at one k-point, so the index and κ with our DFT code's ε∞ haven't been compared with measurements.", "properties": {"density": {"bar": "met", "least_change_taken_as_resolved": "12%"}, "Young's modulus": {"bar": "missed, with an error in a change of 21% (23% among films), against a bar of 11% and 64% for predicting no change", "least_change_taken_as_resolved": "26%"}, "refractive index": {"bar": "missed, with an error in a change of 4.1% among films, against a bar of 3.5% and 19% for predicting no change", "least_change_taken_as_resolved": "7%"}, "dielectric constant κ": {"bar": "missed, with an error in a change of 37% (45% among films), against a bar of 15% and 90% for predicting no change", "least_change_taken_as_resolved": "57%"}, "mean bond length": {"bar": "missed, with an error in a change of 2.7% among films, against a bar of 2% and 22% for predicting no change", "least_change_taken_as_resolved": "4%"}, "mean coordination number": {"bar": "missed, with an error in a change of 13% (15% among films), against a bar of 10% and 69% for predicting no change", "least_change_taken_as_resolved": "17%"}}}, "atoms_in_the_cell": {"Ga": 12, "In": 16, "O": 62, "Sn": 10}, "density_g_per_cm3": 6.451, "youngs_modulus_gpa": 137.569, "mean_coordination": 5.474, "mean_bond_length_angstrom": 2.068, "formation_energy_ev_per_atom": -1.849, "static_dielectric_constant": 13.85, "refractive_index": 2.112, "bulk_modulus_gpa": 113.422, "shear_modulus_gpa": 52.999, "electronic_dielectric_constant": 4.235, "hse06_gap_between_levels_at_gamma_ev": 2.25, "failures": [], "structure_from_the_learned_potential": {"cubic_cell_side_angstrom": 10.779, "positions_angstrom": {"Ga": [[6.801, 5.181, 2.122], [9.445, 5.7, 10.497], [5.761, 1.813, 2.32], [3.519, 4.236, 2.776], [4.198, 0.888, 9.35], [10.664, 10.581, 6.245], [1.157, 4.31, 4.605], [8.674, 8.324, 4.941], [9.962, 0.771, 8.883], [1.828, 2.204, 7.198], [6.568, 10.522, 0.414], [9.058, 5.609, 3.775]], "In": [[7.884, 2.699, 10.682], [0.997, 9.294, 3.45], [2.997, 9.971, 6.225], [3.683, 9.534, 1.299], [10.674, 4.926, 7.392], [3.498, 5.481, 7.225], [6.527, 7.373, 10.107], [6.081, 4.842, 5.029], [0.901, 7.538, 6.236], [5.998, 10.102, 4.449], [10.729, 3.686, 1.746], [5.08, 2.025, 6.223], [1.165, 6.929, 1.115], [8.946, 8.348, 1.758], [10.771, 8.536, 9.119], [7.203, 4.822, 7.992]], "O": [[0.157, 1.356, 7.343], [6.172, 3.326, 1.322], [10.251, 3.75, 5.622], [6.771, 1.195, 3.767], [2.016, 0.102, 2.222], [8.287, 1.392, 8.088], [9.082, 3.836, 8.056], [1.504, 5.452, 6.104], [8.047, 6.6, 2.49], [6.197, 0.328, 6.414], [3.439, 1.237, 7.588], [3.32, 4.554, 0.983], [1.367, 0.16, 4.903], [4.854, 8.808, 3.309], [2.574, 7.228, 7.742], [10.344, 9.087, 5.194], [6.061, 0.349, 9.472], [10.484, 6.925, 7.851], [2.369, 8.337, 4.875], [1.748, 8.031, 10.239], [4.534, 3.994, 6.21], [2.597, 5.525, 3.724], [1.364, 3.574, 8.338], [4.259, 2.552, 3.221], [10.068, 10.186, 2.118], [4.68, 8.258, 10.613], [7.637, 4.371, 3.648], [8.018, 9.468, 3.499], [0.604, 5.099, 0.099], [7.091, 8.795, 5.772], [3.193, 10.306, 9.995], [1.755, 3.201, 3.071], [4.633, 6.709, 5.603], [2.156, 2.751, 5.498], [3.527, 4.892, 9.268], [9.398, 9.921, 7.9], [6.974, 8.561, 8.402], [8.091, 6.1, 9.396], [9.22, 0.858, 5.241], [5.126, 5.431, 3.171], [8.863, 4.345, 0.839], [4.065, 0.497, 4.891], [9.461, 6.708, 5.147], [6.031, 5.755, 0.536], [5.109, 0.27, 1.442], [1.213, 9.519, 7.286], [0.225, 10.435, 10.025], [3.86, 2.463, 10.203], [7.452, 8.958, 0.425], [7.0, 3.182, 6.24], [5.431, 6.313, 8.385], [1.249, 2.432, 0.568], [6.432, 3.447, 9.365], [2.674, 7.93, 2.182], [10.766, 7.685, 2.662], [10.7, 5.005, 3.277], [7.604, 1.033, 1.293], [9.684, 1.761, 10.414], [9.971, 7.437, 0.08], [4.474, 9.1, 7.457], [10.102, 1.863, 2.483], [7.15, 6.052, 6.326]], "Sn": [[2.147, 3.756, 10.191], [4.992, 4.218, 10.547], [3.363, 8.422, 9.121], [8.682, 0.648, 3.198], [7.316, 10.414, 7.873], [2.525, 1.499, 3.858], [3.767, 7.177, 3.806], [8.891, 2.508, 6.427], [5.933, 7.599, 6.924], [0.276, 0.728, 0.938]]}}, "structure_relaxed_by_dft": {"cubic_cell_side_angstrom": 10.77, "positions_angstrom": {"Ga": [[6.818, 5.174, 2.108], [9.454, 5.69, 10.464], [5.768, 1.828, 2.321], [3.519, 4.24, 2.761], [4.189, 0.89, 9.352], [10.646, 10.576, 6.236], [1.155, 4.32, 4.582], [8.663, 8.285, 4.935], [9.961, 0.776, 8.883], [1.826, 2.211, 7.19], [6.569, 10.516, 0.427], [9.051, 5.544, 3.836]], "In": [[7.875, 2.699, 10.644], [1.009, 9.288, 3.451], [3.001, 9.968, 6.236], [3.689, 9.521, 1.299], [10.644, 4.934, 7.374], [3.473, 5.474, 7.196], [6.548, 7.378, 10.096], [6.06, 4.821, 5.007], [0.893, 7.542, 6.232], [6.003, 10.089, 4.425], [10.703, 3.671, 1.725], [5.078, 2.013, 6.2], [1.172, 6.895, 1.142], [8.946, 8.323, 1.78], [0.002, 8.533, 9.132], [7.191, 4.814, 7.969]], "O": [[0.135, 1.38, 7.33], [6.157, 3.341, 1.306], [10.179, 3.789, 5.58], [6.775, 1.206, 3.776], [2.031, 0.112, 2.221], [8.266, 1.404, 8.11], [9.079, 3.824, 8.075], [1.495, 5.453, 6.098], [8.036, 6.596, 2.567], [6.199, 0.319, 6.4], [3.434, 1.234, 7.578], [3.308, 4.588, 0.966], [1.358, 0.17, 4.893], [4.866, 8.792, 3.288], [2.568, 7.231, 7.732], [10.331, 9.072, 5.183], [6.054, 0.35, 9.471], [10.484, 6.924, 7.871], [2.382, 8.339, 4.879], [1.755, 7.991, 10.245], [4.511, 3.977, 6.183], [2.584, 5.533, 3.709], [1.344, 3.578, 8.332], [4.272, 2.565, 3.243], [10.068, 10.174, 2.115], [4.696, 8.25, 10.613], [7.623, 4.314, 3.643], [8.017, 9.467, 3.493], [0.596, 5.086, 0.079], [7.068, 8.764, 5.74], [3.184, 10.286, 9.993], [1.76, 3.198, 3.046], [4.612, 6.702, 5.601], [2.123, 2.758, 5.481], [3.52, 4.884, 9.231], [9.387, 9.917, 7.898], [6.974, 8.554, 8.385], [8.087, 6.09, 9.37], [9.21, 0.86, 5.241], [5.122, 5.442, 3.156], [8.835, 4.349, 0.837], [4.061, 0.49, 4.878], [9.481, 6.675, 5.192], [6.028, 5.769, 0.53], [5.103, 0.274, 1.457], [1.208, 9.528, 7.285], [0.261, 10.433, 10.015], [3.854, 2.471, 10.205], [7.468, 8.954, 0.435], [6.989, 3.18, 6.249], [5.422, 6.307, 8.381], [1.259, 2.425, 0.558], [6.416, 3.446, 9.344], [2.675, 7.927, 2.183], [0.001, 7.675, 2.677], [10.695, 5.011, 3.244], [7.604, 1.048, 1.303], [9.679, 1.754, 10.43], [9.959, 7.431, 0.095], [4.477, 9.093, 7.46], [10.118, 1.86, 2.51], [7.132, 6.04, 6.297]], "Sn": [[2.143, 3.761, 10.176], [4.985, 4.239, 10.521], [3.37, 8.398, 9.125], [8.682, 0.653, 3.199], [7.305, 10.413, 7.876], [2.524, 1.503, 3.849], [3.769, 7.173, 3.798], [8.881, 2.504, 6.437], [5.922, 7.589, 6.912], [0.296, 0.721, 0.947]]}}, "run_times": ["r²SCAN response to a field in our DFT code, 4 runs (100 atoms): 27 to 42 s each on one H100."]}